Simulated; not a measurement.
{"formula": "PrZn3P3", "space_group": "P6_3/mmc", "property": "band gap under pressure", "method": {"name": "r²SCAN, from cells of slightly less and more volume with the shape and atoms relaxed, at 0 K", "program": "our DFT code", "known_error": "In our tests of r²SCAN on nine mostly stiff crystals without moments, the gap's dE/d ln V was on average 1.0 eV from the measured one and its dE/dP 7 meV per GPa, though a soft crystal's error per GPa can be many times that; none of those tests used our PAW files with 4f in the core."}, "notes": ["With 4f held in the core, the band edges are those of the other electrons, and the real crystal may have a 4f level between them.", "The remaining notes are on the crystal's structure and ground state.", "Pr is calculated as trivalent, with its 4f electrons held in the core, so their moment and levels are left out. Its PAW file is pslibrary's, regenerated with an added f projector that was set by agreement with VASP."], "caution": "Some of these results are doubtful; see the notes after them.", "values": {"gap_slope_with_pressure_meV_per_GPa": -32.4, "gap_slope_with_log_volume_eV": 2.57, "least_direct_gap_slope_with_log_volume_eV": 0.67, "hydrostatic_bulk_modulus_GPa": 79.3}, "structure": {"cell": {"a": 4.032, "c": 20.11}, "sites": [["Pr", "2a", 0, 0, 0], ["Zn", "2c", "1/3", "2/3", 0.25], ["Zn", "4f", "1/3", "2/3", 0.6308], ["P", "2d", "1/3", "2/3", 0.75], ["P", "4f", "1/3", "2/3", 0.0895]], "relaxed_in": "r²SCAN", "starting_structure": "a measured one from the Crystallography Open Database"}, "ground_state": {"method": "r²SCAN", "program": "our DFT code", "energy_above_hull_meV_per_atom": 0, "band_gap_eV": 0.14, "magnetic_order_without_4f_moments": "none"}, "notes_on_the_results": {"notes": ["With 1% less and more volume (steps of 0.01 in ln V), and the shape and atoms relaxed, the pressure changes by +0.81 and −0.77 GPa, which is a bulk modulus of 79.3 GPa. Each 1% of volume changes a by 0.30% and c by 0.40%.", "The r²SCAN gap changes by −25 meV when squeezed and by +26 meV when stretched, so dE/d ln V is 2.57 eV and dE/dP is −32.4 meV per GPa.", "The least direct gap changes by −7 meV when squeezed and by +7 meV when stretched, so its dE/d ln V is 0.67 eV and its dE/dP is −8.4 meV per GPa.", "Its elastic constants didn't settle whether the structure is mechanically stable, and these results are for it with its symmetry kept.", "A slope of under 1 eV in the volume is within the method's error, so even its sign is unsure.", "The remaining notes are on the crystal's structure and ground state.", "In r²SCAN, a gap as narrow as this crystal's is often half the real one, or less."]}, "run_times": {"this_property": ["Our DFT code, r²SCAN relaxation in a fixed cell, 5 runs (14 atoms, 162 k-points): from 8 s (1 step) to 15 s (2 steps) on 16 vCPUs (AMD EPYC), summing to 59 s.", "Our DFT code, r²SCAN single point with band energies, 2 runs (14 atoms, 128 k-points, bands at 67 k-points): 9 to 13 s each on 16 vCPUs (AMD EPYC).", "Together these used 22 vCPU-minutes."]}}